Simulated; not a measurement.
{"formula": "Ti2Ni2AlBi", "space_group": "I-42d", "property": "band gap under pressure", "method": {"name": "r²SCAN, from cells of slightly less and more volume with the shape and atoms relaxed, at 0 K", "program": "dft", "known_error": "In our tests of r²SCAN on nine mostly stiff crystals without moments, the gap's dE/d ln V was on average 1.0 eV from the measured one and its dE/dP 7 meV per GPa, though a soft crystal's error per GPa can be many times that."}, "notes": ["The slopes leave out spin–orbit coupling, which can change them.", "The remaining notes are on the crystal's structure and ground state.", "Without spin–orbit coupling, the gap in r²SCAN of a compound of Pb, Bi or Po can be far wider than the real one, as it is in PbTe and Bi₂Te₃."], "caution": "Some of these results are doubtful; see the notes after them.", "structure": {"cell": {"a": 5.872, "c": 11.739}, "sites": [["Ti", "8c", 0, 0, 0.2409], ["Ni", "8d", 0.2318, 0.25, 0.125], ["Al", "4a", 0, 0, 0], ["Bi", "4b", 0, 0, 0.5]], "relaxed_in": "r²SCAN", "starting_structure": "a calculated one from the Open Quantum Materials Database"}, "values": {"gap_slope_with_pressure_meV_per_GPa": 6.2, "gap_slope_with_log_volume_eV": -0.79, "least_direct_gap_slope_with_log_volume_eV": -0.79, "hydrostatic_bulk_modulus_GPa": 128}, "ground_state": {"method": "r²SCAN", "program": "dft", "energy_above_hull_meV_per_atom": 49, "band_gap_eV": 0.6, "band_gap_with_spin_orbit_eV": 0.59, "magnetic_order": "none"}, "notes_on_the_results": {"notes": ["With 2% less and more volume (steps of 0.02 in ln V), and the shape and atoms relaxed, the pressure changes by +2.67 and −2.44 GPa, which is a bulk modulus of 128 GPa. Each 1% of volume changes a by 0.32% and c by 0.35%.", "The r²SCAN gap changes by +16 meV when squeezed and by −16 meV when stretched, so dE/d ln V is −0.79 eV and dE/dP is 6.2 meV per GPa.", "The gap stays direct, so the least direct gap has nearly the same slope.", "A slope of under 1 eV in the volume is within the method's error, so even its sign is unsure."]}, "run_times": {"this_property": ["r²SCAN relaxation in a fixed cell, 5 runs (12 atoms, 200 k-points): from 8 s (1 step) to 16 s (4 steps) on 16 vCPUs (AMD EPYC), summing to 64 s.", "r²SCAN single point with band energies, 3 runs (12 atoms, 147 k-points, bands at 37 k-points): 20 to 23 s each on 4 vCPUs (AMD EPYC), summing to 63 s.", "Together these used 21 vCPU-minutes."]}}